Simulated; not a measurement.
{"formula": "Tl2Cu2Hf3Se8", "space_group": "C2/m", "property": "orbital make-up of the electronic states", "method": {"name": "r²SCAN+rVV10, with Löwdin's projections of the states", "program": "our DFT code", "known_error": "In our tests on 61 crystals, our DFT code and VASP agreed within 0.05 eV on a centre and 1 point on a share nine times in ten, but another choice of orbitals often changes a share by 10 to 60% of itself, and typically moves a centre by 0.1 eV, or by 0.3 for an early metal's d and 0.7 for a metal's p."}, "notes": ["Our DFT code projects the states on free atoms' orbitals, made orthogonal by Löwdin's method, and our own script averages over energy, so counts and shares are approximate.", "A shell's centre is the mean energy of the middle 80% of its filled states, over all its element's atoms, and its marks are the means around their 10% and 90% points. Its count includes its share of the bonds, so a formally empty shell has one too.", "Energies are from the valence-band top, and states are counted down to −12 eV, or −17 for Tl 6s, Tl 6p, Hf 5d and Se 4p. A shell may have gaps between its marks, so its centre is a mean and needn't be a level. Weight in a distant band can pull a mark far out, and the centre too.", "The shares of the highest filled and the lowest empty state are means over any states that are degenerate with them. Those within 0.3 eV can differ, since a flatter band nearby can outweigh that state.", "The rest of the states lies in shells that aren't named, such as most elements' outer s, or in no orbital, as between the atoms. Most metals' empty p shells aren't projected on, so their neighbours' counts and shares take in part of that weight.", "These states are calculated without spin–orbit coupling, which would split Hf 5d, Se 4p and Tl 6p.", "The remaining notes are on the crystal's structure and ground state.", "r²SCAN+rVV10 puts Cu's and Ag's filled d levels too high, so such a compound's gap is typically 0.6 to 1.1 eV too narrow, and can close."], "structure": {"cell": {"a": 14.462, "b": 3.8, "c": 14.325, "beta": 113.88}, "sites": [["Tl", "4i", 0.1676, 0, 0.8009], ["Cu", "4i", 0.4586, 0, 0.8025], ["Hf", "2a", 0, 0, 0], ["Hf", "4i", 0.1562, 0, 0.3802], ["Se", "4i", 0.1448, 0, 0.1901], ["Se", "4i", 0.2003, 0, 0.5807], ["Se", "4i", 0.3906, 0, 0.041], ["Se", "4i", 0.4814, 0, 0.6452]], "relaxed_in": "r²SCAN+rVV10", "starting_structure": "a calculated one from the Materials Project"}, "values": {"filled_shells": {"Tl 6s": {"electrons_per_atom": 1.9, "centre_eV": -4.93, "lower_mark_eV": -6.7, "upper_mark_eV": -1.9}, "Tl 6p": {"electrons_per_atom": 1.0, "centre_eV": null, "lower_mark_eV": null, "upper_mark_eV": -1.6}, "Cu 3d": {"electrons_per_atom": 9.7, "centre_eV": -2.51, "lower_mark_eV": -3.9, "upper_mark_eV": -1.1}, "Hf 5d": {"electrons_per_atom": 2.7, "centre_eV": null, "lower_mark_eV": null, "upper_mark_eV": -1.5}, "Se 4p": {"electrons_per_atom": 4.6, "centre_eV": -3.12, "lower_mark_eV": -5.3, "upper_mark_eV": -1.0}}, "shares_within_0.3_eV_of_the_valence_band_top_percent": {"Se 4p": 65, "Cu 3d": 25, "Hf 5d": 6, "Tl 6s": 1, "Tl 6p": 1, "the rest": 2}, "shares_within_0.3_eV_of_the_conduction_band_bottom_percent": {"Hf 5d": 75, "Se 4p": 13, "Tl 6p": 2, "Cu 3d": 1, "the rest": 8}, "shares_of_the_highest_filled_state_percent": {"Se 4p": 73, "Cu 3d": 23, "Hf 5d": 2, "Tl 6p": 1, "the rest": 1}, "shares_of_the_lowest_empty_state_percent": {"Hf 5d": 79, "Se 4p": 9, "Tl 6p": 5, "Cu 3d": 1, "the rest": 7}}, "ground_state": {"method": "r²SCAN+rVV10", "program": "our DFT code", "energy_above_hull_meV_per_atom": 0, "magnetic_order": "none"}, "notes_on_the_results": {"notes": ["Part of Tl 6p lies far down, among the s bands, which pull its lower mark down to −13.5 eV, and can pull its centre too, which comes out at −5.67 eV, so neither is given as a value.", "Part of Hf 5d lies far down, among the s bands, which pull its lower mark down to −10.9 eV, and can pull its centre too, which comes out at −3.82 eV, so neither is given as a value."]}, "run_times": {"this_property": ["Our DFT code, r²SCAN+rVV10 single point with density of states (15 atoms, 8×8×8 k-mesh, 15×15×15 k-mesh for the density of states): 5.7 min on 16 vCPUs (AMD EPYC)."]}}